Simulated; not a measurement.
{"material": "amorphous SiO₂/largely crystalline HfO₂ with an oxide layer of 50% Ac and 50% Sn", "family": "dipole layers between amorphous silica and largely crystalline hafnia", "design": {"dopant": "Ac", "codopant": "Sn", "share": 50}, "added_cations_1e14_per_cm2": {"Ac": 3.63, "Sn": 3.63}, "method": "Learned potentials made this structure. NEP89 quenched the two films, and PET-MAD relaxed them, and then, with every mass set to 25 u, melted the middle of the stack at 5000 K, held it at 3200 K for 4.5 ps, cooled it to 1400 K in 9 ps and then to 100 K, and relaxed it. r²SCAN at 500 eV (PAW, Γ point, dipole correction) then relaxed it for up to 12 steps, towards 0.12 eV/Å. Atoms tagged 0 stayed where the potentials put them, and those tagged 2 moved as one body. The undoped stacks' and crystalline oxides' values were calculated beforehand in the DFT code, with the same PAW files. A threshold shift is the vacuum step of a blank, which is the same stack with a layer of HfO₂, less this stack's.", "check_against_measurements": "This method missed its check: for six elements, differences between mean shifts were 0.32 V off, where 0.25 was allowed and predicting no change gives 0.44. That supports a large change's direction, and not its size. The other quantities are unchecked. No measured shift was compared for Ac. No measured shift was compared for Sn.", "limits": "There is no silicon channel, gate metal or fixed charge, and the layer was put at the interface by hand. The potentials have no explicit long-range electrostatics. PET-MAD's energies favour large dipoles more than r²SCAN's do, so it probably exaggerates differences between layers. The slab's free faces can set its gap. The melt's height is fixed by an assumed volume for each oxide, which the added thickness mostly repeats.", "note": "This is one small glass. Its step scatters from glass to glass by 0.6 to 1.2 V, depending on the layer, so only the mean of many is a prediction. A state's shares are as the DFT code divides it among the atoms, and another division would give other shares.", "zero_of_the_shifts": "The blank only adds HfO₂ to HfO₂, which should shift nothing, yet its vacuum step lies 0.26 ± 0.05 V from that of the stack with no layer, for an unknown cause. So the zero of these shifts is unsure by about that much, and those from the blank were mostly more negative than the measured ones.", "threshold_shift_of_all_cells_V": {"mean": -0.503, "standard_error": 0.077, "cells": 111, "mean_from_the_stack_with_no_layer": -0.244}, "r2SCAN": {"vacuum_step_hafnia_less_silica_eV": -0.742, "slab_gap_eV": 2.878, "highest_filled_state_shares": {"Si": 0.0, "O": 0.95, "Hf": 0.05, "Ac": 0.0, "Sn": 0.0}, "lowest_empty_state_shares": {"Si": 0.02, "O": 0.6, "Hf": 0.06, "Ac": 0.04, "Sn": 0.28}, "threshold_shift_V": -0.875, "largest_force_left_eV_per_angstrom": 0.112, "dopants": {"Ac": {"effective_coordination_number": 6.24, "oxygen_bond_angstrom": 2.564, "share_of_its_oxygens_on_Si": 0.18, "share_of_its_oxygens_on_Hf": 0.86}, "Sn": {"effective_coordination_number": 4.58, "oxygen_bond_angstrom": 2.008, "share_of_its_oxygens_on_Si": 0.18, "share_of_its_oxygens_on_Hf": 0.71}}, "Si_O_Si_bridges": 45, "oxygens_on_one_Si": 6, "O_O_bonds": 0}, "structure_from_the_learned_potentials": {"cell_angstrom": [10.5, 10.5, 30.0], "elements": "Si O Si O O O O O O Si O O O O Si Si O Si O Si O O O O Si O Si Si O O Si O O Si Si Si O O O Si O Si O O O Si Si Si Si O O O O O O O O O O O Si Si O O Si O O Si O O O O Hf O O O O O O O O O O O Hf Hf Hf O Hf O O O O O Hf Hf O O Hf O Hf O O O Hf O O O O Hf Hf O O Hf O O O O Hf Hf O O Hf Hf O O Hf O O Hf O O O Hf Hf O O O Hf O Hf O Hf O O Ac O Ac Sn O Sn Ac Ac O O Sn O O O O O O Sn O O O", "tags": "1110101011001010111000011000011000001001101011011110011011100010000111001111212221121112122211122121222212112221222121112112111221111221122122221111111111111111111111", "positions_angstrom": [[5.396, 9.865, 11.615], [10.384, 0.905, 10.455], [1.385, 8.364, 10.878], [9.895, 1.526, 6.34], [3.043, 3.35, 15.726], [2.95, 8.216, 5.618], [4.212, 10.149, 12.697], [3.954, 6.67, 9.043], [8.109, 1.648, 12.097], [10.356, 0.052, 11.831], [7.539, 0.433, 5.572], [5.524, 9.154, 5.543], [1.534, 7.062, 11.832], [8.316, 4.594, 7.984], [8.106, 8.523, 12.631], [4.426, 3.384, 8.866], [2.784, 0.714, 14.568], [7.274, 4.197, 9.187], [3.523, 2.322, 12.737], [0.412, 2.685, 6.883], [1.203, 8.597, 7.529], [1.874, 0.763, 8.507], [1.94, 2.366, 6.467], [7.682, 5.199, 10.417], [8.562, 5.451, 11.764], [10.326, 4.081, 6.318], [7.068, 9.426, 6.013], [8.041, 10.284, 8.613], [0.317, 2.795, 8.512], [5.11, 8.847, 10.382], [3.05, 3.13, 11.445], [9.375, 7.399, 7.563], [2.1, 6.208, 7.112], [9.219, 7.242, 5.946], [4.06, 9.236, 6.272], [2.875, 1.327, 7.317], [10.402, 0.751, 13.316], [3.12, 4.274, 8.537], [8.546, 5.795, 5.621], [7.22, 1.427, 10.812], [6.633, 9.193, 12.464], [1.636, 7.568, 6.339], [8.294, 7.023, 12.153], [5.764, 4.244, 8.512], [7.259, 2.747, 9.914], [4.049, 1.041, 13.583], [8.265, 1.59, 6.448], [4.042, 8.287, 9.284], [1.211, 5.576, 11.231], [4.354, 3.249, 10.487], [7.646, 10.477, 10.122], [0.289, 7.352, 5.413], [3.415, 0.221, 6.274], [10.164, 5.204, 11.497], [2.636, 8.704, 9.947], [9.588, 9.929, 8.277], [9.946, 5.898, 15.415], [5.712, 0.914, 11.205], [9.157, 9.481, 11.894], [7.849, 1.303, 8.027], [10.303, 8.498, 8.327], [2.657, 5.803, 8.587], [1.434, 5.788, 9.639], [7.112, 9.356, 7.645], [8.732, 4.411, 6.44], [4.313, 8.902, 7.824], [8.168, 8.371, 5.412], [0.974, 1.69, 9.515], [1.214, 9.64, 11.872], [0.089, 8.188, 9.899], [4.19, 2.051, 7.963], [7.878, 3.098, 5.947], [9.446, 7.828, 15.701], [3.361, 2.971, 18.408], [2.378, 8.857, 17.764], [8.021, 4.084, 17.067], [0.74, 4.23, 24.587], [0.682, 3.511, 17.375], [4.241, 4.231, 24.587], [0.741, 9.48, 24.588], [9.493, 1.821, 22.578], [0.776, 0.604, 20.948], [5.34, 8.615, 16.812], [7.741, 9.478, 24.587], [9.498, 7.192, 20.512], [7.775, 4.82, 19.008], [5.978, 7.306, 20.496], [4.242, 9.479, 24.588], [4.228, 4.711, 19.247], [5.992, 9.796, 22.768], [5.99, 1.823, 22.578], [9.492, 9.796, 22.767], [0.117, 8.62, 19.861], [4.162, 3.211, 20.714], [2.289, 1.971, 16.934], [2.49, 8.329, 24.158], [4.238, 7.039, 24.525], [7.802, 7.515, 16.825], [9.492, 3.079, 24.16], [9.511, 5.962, 18.805], [4.242, 5.664, 23.057], [7.744, 4.23, 24.588], [7.744, 7.038, 24.528], [4.243, 1.789, 24.535], [0.579, 4.672, 19.318], [2.491, 4.548, 22.769], [2.105, 0.809, 18.739], [0.559, 0.951, 16.273], [9.492, 4.543, 22.765], [5.992, 3.079, 24.161], [9.492, 8.328, 24.159], [4.191, 0.641, 20.922], [0.742, 7.037, 24.532], [4.243, 0.417, 23.062], [2.486, 7.075, 22.574], [5.009, 8.69, 19.565], [0.742, 1.788, 24.534], [3.914, 0.771, 16.804], [9.36, 2.395, 17.156], [0.744, 9.782, 18.464], [2.493, 1.826, 22.58], [8.392, 8.74, 14.234], [9.693, 1.743, 20.497], [2.492, 3.081, 24.162], [7.771, 8.29, 20.241], [0.498, 5.812, 20.933], [2.586, 1.866, 20.436], [5.993, 4.547, 22.77], [5.992, 7.072, 22.576], [5.763, 1.833, 20.428], [0.912, 3.08, 20.443], [7.72, 1.231, 16.711], [9.693, 0.84, 18.64], [7.743, 0.414, 23.06], [0.741, 5.666, 23.058], [7.726, 1.04, 20.75], [6.524, 5.469, 15.245], [7.742, 1.788, 24.53], [0.743, 0.416, 23.061], [2.308, 5.416, 18.685], [7.744, 5.663, 23.058], [9.495, 7.072, 22.576], [5.992, 8.329, 24.158], [2.493, 9.8, 22.771], [6.208, 6.176, 18.732], [7.862, 0.918, 14.207], [9.114, 2.848, 15.13], [2.159, 5.372, 16.266], [8.369, 4.711, 15.027], [2.306, 4.54, 11.867], [1.083, 10.327, 14.654], [7.606, 9.721, 18.282], [5.486, 2.613, 16.7], [9.857, 9.105, 17.141], [8.142, 4.576, 13.042], [5.956, 6.715, 16.724], [4.446, 5.371, 17.098], [7.738, 5.735, 20.869], [5.664, 0.738, 18.691], [1.922, 2.336, 10.625], [9.16, 3.317, 19.246], [6.154, 3.512, 19.143], [4.156, 9.723, 18.064], [0.758, 8.445, 14.87], [4.482, 5.907, 20.818], [5.418, 1.43, 14.38]]}, "structure_after_r2SCAN": {"cell_angstrom": [10.5, 10.5, 30.0], "elements": "Si O Si O O O O O O Si O O O O Si Si O Si O Si O O O O Si O Si Si O O Si O O Si Si Si O O O Si O Si O O O Si Si Si Si O O O O O O O O O O O Si Si O O Si O O Si O O O O Hf O O O O O O O O O O O Hf Hf Hf O Hf O O O O O Hf Hf O O Hf O Hf O O O Hf O O O O Hf Hf O O Hf O O O O Hf Hf O O Hf Hf O O Hf O O Hf O O O Hf Hf O O O Hf O Hf O Hf O O Ac O Ac Sn O Sn Ac Ac O O Sn O O O O O O Sn O O O", "tags": "1110101011001010111000011000011000001001101011011110011011100010000111001111212221121112122211122121222212112221222121112112111221111221122122221111111111111111111111", "positions_angstrom": [[5.363, 9.878, 11.574], [10.348, 0.914, 10.459], [1.363, 8.382, 10.889], [9.895, 1.526, 6.34], [2.745, 3.247, 15.882], [2.95, 8.216, 5.618], [4.131, 10.139, 12.586], [3.954, 6.67, 9.043], [8.066, 1.643, 12.108], [10.294, 0.07, 11.855], [7.539, 0.433, 5.572], [5.524, 9.154, 5.543], [1.508, 7.066, 11.832], [8.316, 4.594, 7.984], [8.049, 8.538, 12.656], [4.426, 3.384, 8.866], [2.624, 0.543, 14.439], [7.274, 4.198, 9.196], [3.453, 2.317, 12.745], [0.412, 2.685, 6.883], [1.203, 8.597, 7.529], [1.874, 0.763, 8.507], [1.94, 2.366, 6.467], [7.662, 5.184, 10.437], [8.52, 5.484, 11.797], [10.326, 4.081, 6.318], [7.068, 9.426, 6.013], [8.041, 10.284, 8.613], [0.317, 2.795, 8.512], [5.125, 8.837, 10.349], [3.019, 3.123, 11.439], [9.375, 7.399, 7.563], [2.1, 6.208, 7.112], [9.219, 7.242, 5.946], [4.06, 9.236, 6.272], [2.875, 1.327, 7.317], [10.316, 0.766, 13.334], [3.12, 4.274, 8.537], [8.546, 5.795, 5.621], [7.205, 1.426, 10.81], [6.584, 9.234, 12.459], [1.636, 7.568, 6.339], [8.223, 7.061, 12.11], [5.764, 4.244, 8.512], [7.26, 2.739, 9.897], [3.896, 0.965, 13.552], [8.265, 1.59, 6.448], [4.032, 8.286, 9.286], [1.172, 5.59, 11.213], [4.333, 3.252, 10.488], [7.649, 10.478, 10.116], [0.289, 7.352, 5.413], [3.415, 0.221, 6.274], [10.125, 5.234, 11.506], [2.63, 8.698, 9.961], [9.588, 9.929, 8.277], [9.664, 5.924, 15.597], [5.683, 0.918, 11.141], [9.113, 9.482, 11.92], [7.849, 1.303, 8.027], [10.303, 8.498, 8.327], [2.657, 5.803, 8.587], [1.417, 5.8, 9.62], [7.112, 9.356, 7.645], [8.732, 4.411, 6.44], [4.313, 8.902, 7.824], [8.168, 8.371, 5.412], [0.95, 1.675, 9.52], [1.158, 9.66, 11.86], [0.084, 8.183, 9.889], [4.19, 2.051, 7.963], [7.878, 3.098, 5.947], [9.202, 7.854, 15.856], [3.006, 2.898, 18.592], [2.054, 8.774, 18.068], [7.673, 4.054, 17.138], [0.37, 4.132, 24.678], [0.347, 3.472, 17.485], [3.872, 4.132, 24.678], [0.371, 9.381, 24.678], [9.123, 1.723, 22.668], [0.402, 0.503, 21.019], [4.806, 8.461, 16.749], [7.371, 9.38, 24.677], [9.141, 7.081, 20.619], [7.415, 4.739, 19.093], [5.66, 7.229, 20.575], [3.873, 9.38, 24.678], [3.88, 4.648, 19.329], [5.622, 9.698, 22.858], [5.62, 1.725, 22.668], [9.123, 9.697, 22.857], [-0.196, 8.513, 20.14], [3.836, 3.163, 20.85], [1.904, 1.955, 17.127], [2.121, 8.23, 24.249], [3.868, 6.94, 24.616], [7.444, 7.639, 16.843], [9.122, 2.981, 24.25], [9.157, 5.885, 18.9], [3.872, 5.565, 23.148], [7.374, 4.131, 24.678], [7.374, 6.939, 24.618], [3.873, 1.691, 24.625], [0.231, 4.606, 19.397], [2.121, 4.45, 22.86], [1.713, 0.802, 18.869], [0.248, 0.97, 16.276], [9.123, 4.445, 22.856], [5.622, 2.98, 24.251], [9.123, 8.23, 24.249], [3.836, 0.571, 21.0], [0.372, 6.939, 24.622], [3.873, 0.318, 23.152], [2.116, 6.976, 22.664], [4.818, 8.657, 19.572], [0.373, 1.69, 24.624], [3.459, 0.668, 16.874], [9.022, 2.369, 17.233], [0.442, 9.701, 18.775], [2.124, 1.728, 22.67], [8.274, 8.738, 14.265], [9.348, 1.69, 20.581], [2.122, 2.982, 24.253], [7.447, 8.206, 20.38], [0.141, 5.695, 21.038], [2.254, 1.84, 20.54], [5.623, 4.448, 22.86], [5.623, 6.974, 22.666], [5.401, 1.766, 20.499], [0.547, 3.009, 20.536], [7.443, 1.169, 16.763], [9.386, 0.792, 18.733], [7.373, 0.315, 23.151], [0.371, 5.567, 23.148], [7.361, 0.97, 20.814], [6.287, 5.525, 15.261], [7.372, 1.689, 24.62], [0.373, 0.318, 23.151], [1.974, 5.344, 18.77], [7.374, 5.565, 23.149], [9.125, 6.973, 22.666], [5.622, 8.23, 24.248], [2.123, 9.702, 22.861], [5.943, 6.161, 18.789], [7.691, 0.896, 14.243], [8.842, 2.881, 15.21], [1.898, 5.344, 16.322], [8.108, 4.734, 15.11], [2.27, 4.54, 11.82], [0.886, 10.335, 14.738], [7.312, 9.718, 18.459], [5.144, 2.511, 16.754], [9.642, 8.994, 17.393], [8.092, 4.669, 13.107], [5.667, 6.678, 16.787], [4.204, 5.26, 17.201], [7.362, 5.63, 20.968], [5.298, 0.715, 18.719], [1.908, 2.319, 10.615], [8.802, 3.244, 19.32], [5.805, 3.442, 19.232], [3.837, 9.624, 18.098], [0.513, 8.471, 15.009], [4.14, 5.854, 20.882], [5.224, 1.332, 14.419]]}, "run_times": ["melt and quench of 2 cells with the learned potential PET-MAD, 64 runs (166 atoms): 2,729 to 7,114 s each on 4 vCPUs (AMD EPYC, Intel Xeon).", "r²SCAN relaxation, 127 runs (166 atoms): 375 to 3,554 s each on 16 vCPUs (AMD EPYC, Intel Xeon).", "HSE06 single point, 3 runs (166 atoms): 745 to 1,917 s each on 16 vCPUs (AMD EPYC, Intel Xeon)."]}